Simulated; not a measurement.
{"property": "capture of carriers at a defect's level", "host": "α-quartz SiO₂", "formula": "SiO2", "space_group": "P3_221", "defect": "F on a site of O next to Zr on a site of Si", "symbol": "F_O–Zr_Si", "level": "(+1/0)", "method": "Every value is calculated by DFT, and not measured, in our plane-wave PAW DFT code. Each is under its method's name: the screened hybrid HSE06; DD-r²SCAN, which is r²SCAN with a share of 1/ε∞ = 0.417 of unscreened exact exchange; the middle-range hybrid HISS; or plain r²SCAN, whose gap is too narrow. The cell has 144 sites, on r²SCAN's lattice, with one mean-value k-point and smooth cutoffs centred on 510 eV (HSE06 and HISS) and 570 eV (DD-r²SCAN and r²SCAN). Each charge's start came from a search of many sites, shapes and spins in r²SCAN and HSE06, on an earlier build. HSE06 relaxed those starts. To find two states that a downhill path joins, one charge's structure is then given the other charge and relaxed. Each method relaxed both states at those spins, and followed each along the line through the minima, with closed shells kept unpolarised. Lower electronic states were searched for at both minima's structures, and not at the other points. The points take a looser SCF tolerance than the default, which moved a test's energy by under 0.2 meV. Where the carrier leaves its orbital on the defect, the difference of the two curves is extended as a straight line. Levels have Kumagai and Oba's correction (Phys. Rev. B 89, 195205), and count from that method's own band edges. The ions beyond the cell are added, as a second vibration that a point charge displaces, to the relaxation energies, Huang–Rhys factors, light, barriers and cross-sections. Cross-sections follow Alkauskas, Yan and Van de Walle (Phys. Rev. B 90, 075202), on each method's anharmonic curves. All take HSE06's electron–phonon coupling with the bands within 26 meV of the edge, uncorrected for the cell's charge, and a point charge's Sommerfeld factor at HSE06's harmonic mean mass. That analysis is by our own code. There is no spin–orbit coupling, dispersion term, vibrational entropy or narrowing of the gap by vibrations.", "lab_check": {"result": "This kind missed most of the marks that were set before it was compared with measurements. Only its levels passed. The figures are HSE06's, mostly for Si, Ge and GaN, and no gate oxide or silicon nitride was checked.", "levels": "Passed in HSE06 and DD-r²SCAN, and missed in the other two. 55 of 57 were found, and missed by 0.13 eV on average (10% of the gap), and by up to 0.67. DD-r²SCAN's missed by 0.13, HISS's by 0.18 and r²SCAN's by 0.28. Differences within a host missed by 0.14 eV, which is 90% of their mean size, though those over 0.2 eV had the right sign in 93% of pairs. The only three in oxides (Ga₂O₃ and ZnO) were all about 0.4 eV too shallow (34 to 71% of their depth). HSE06's gaps of GaN and AlN are 8% too narrow, and the other hybrids' 5 to 16% too wide. Oxides' gaps may be further off.", "relaxation_energies": "Missed. 20 were too large by 0.17 eV on average (53% of the measured mean), as an offset and not a factor, and the other hybrids' were larger still. In GaN about 0.07 eV of that comes from how the measured ones are defined. Changes within a host were good to 28%, and those over 0.1 eV had the right sign in 96% of pairs. Ten phonon energies were 37% too low, largely as they leave out the ions beyond the cell.", "light": "Missed. All 16 energies were too low, by 0.45 eV on average (17%; DD-r²SCAN's missed by 12% and HISS's by 11%) and by up to 1.3 in ZnO, though changes over 0.2 eV within a host all had the right sign. Ten widths in GaN were within 11% on average, but their order was unreliable.", "cross_sections": "Missed badly. 30 of 44 got a value. The 16 that release under three times their relaxation energy were off by a median factor of 10, and by up to 10⁵. The other 14 were off by a median factor of about 6,000, and by up to 10¹⁰ or more, nearly all too low, as were all 7 at attractive centres.", "barriers": "Missed. The cross-sections' own had a value for only 11, which missed by 0.02 eV on average, or as much as their size. Of the 16 classical barriers on the curves, 8 were under 0.1 eV, and the rest were 0.12 to 2.3 eV. So a high barrier or a small cross-section here doesn't show that the real capture is slow."}, "known_error": "A random sample, of 69 levels of 25 defects, was repeated in HSE06 in a cell about twice as large, at one k-point. In gaps over 2 eV the levels moved by 0.3% of the gap on average, the relaxation energies by 1.5% of their mean and the barriers by 5% of theirs. In narrower gaps those were 1.3%, 7% and 27%, the last mostly in a few cases. Cross-sections typically moved under twofold, but at worst by over 10⁵ (in Ge). By the later, fuller set of those repeats, about one in nine distances between the minima, and one in seven Huang–Rhys factors, moved by 10% or more. Searching 26 crossings in all coordinates changed their barriers by about 20% of their mean, and lowered 5 by over 0.1 eV. In a small cell, VASP's HSE06 repeated 172 sums of the two relaxation energies to 0.3% of their mean in the wider gaps, and to 0.5% in the narrower. In one more it ended in another electronic state, and was 55% higher. A barrier that rests on an extended curve is rough. Searching 61 defects again, with three times the random moves, found a lower state at 7 of their 183 stable charges (4%).", "definitions": "Q is the mass-weighted distance along the straight line from the higher charge's minimum (x = 0) to the lower's (x = 1). A charge's relaxation energy is its energy at the other's structure above its own minimum. Its phonon energy is from the cell's curvature along Q about that minimum, and its Huang–Rhys factor counts the phonons in its relaxation. A barrier on the curves is the least classical energy at which the two states meet, with the carrier at its band's edge. Tunnelling or a crossing off the line can make a real activation energy far lower, and a repulsive centre's field adds to it. Marcus's is (released − λ)²/4λ, for the mean relaxation energy λ, where the two are within twofold. A capture is inverted if it releases more than the final charge's relaxation energy. Light's energies are vertical ones, between the level and that band's edge. They're given where they lie in the gap and both charges keep the carrier on the defect, and don't show that it glows. A width is at half height, for a Gaussian. It takes one vibration along the line for all those in the cell, and so is narrower than they would give wherever soft and stiff ones both take part. A cross-section is for direct capture by many phonons alone, into one final structure, and is the coefficient over √(3kT/m), with the density-of-states mass. It leaves out capture through excited or hydrogen-like states, other vibrations, Auger capture and light, so a real one can be far larger. The carrier is taken to be in its band, though many oxides trap holes by themselves. A host's atom between the sites, with an empty site beside it, has sometimes just swung aside by about 1 Å, with its bonds whole. A small v is a vacancy.", "notes_with_values_in_HSE06_unless_they_name_another_method": ["Some of these results are doubtful; see the notes after them."], "band_gap_eV": {"HSE06": 7.82, "DD-r²SCAN": 10.58, "HISS": 8.97, "r²SCAN": 6.61}, "level_above_valence_band_eV": {"HSE06": 5.58, "DD-r²SCAN": 7.18, "HISS": 6.26, "r²SCAN": 4.62}, "distance_between_the_minima_u½Å": {"HSE06": 5.17, "DD-r²SCAN": 5.07, "HISS": 4.98, "r²SCAN": 5.28}, "longest_move_of_an_atom_Å": {"HSE06": 0.61, "DD-r²SCAN": 0.43, "HISS": 0.43, "r²SCAN": 0.66}, "part_of_each_relaxation_energy_from_ions_beyond_the_cell_eV": 0.33, "states": [{"charge": 1, "net_spin_μB": 0, "structure_in_HSE06": "One F lies 0.30 Å from a 2-fold site of O, with 1 Si at 1.67 Å and 1 Zr at 2.10 Å. One Zr lies on a 4-fold site of Si, with 3 O at 1.88 to 1.89 Å and 1 F at 2.10 Å. Those two atoms are 2.10 Å apart.", "relaxation_energy_eV": {"HSE06": 1.93, "DD-r²SCAN": 1.55, "HISS": 1.52, "r²SCAN": 2.18}, "phonon_energy_meV": {"HSE06": 22, "DD-r²SCAN": 20, "HISS": 20, "r²SCAN": 23}, "Huang_Rhys_factor": {"HSE06": 75.0, "DD-r²SCAN": 63.0, "HISS": 62.0, "r²SCAN": 83.0}}, {"charge": 0, "net_spin_μB": 1, "structure_in_HSE06": "One F lies 0.74 Å from a 2-fold site of O, with 1 Si at 1.67 Å and 1 Zr at 2.25 Å. One Zr lies on a 4-fold site of Si, with 3 O at 1.92 to 1.96 Å and 1 F at 2.25 Å. Those two atoms are 2.25 Å apart.", "relaxation_is_a_rough_one_from_an_extended_curve_in": "r²SCAN", "relaxation_energy_eV": {"HSE06": 1.67, "DD-r²SCAN": 1.76, "HISS": 1.71, "r²SCAN": 1.69}, "phonon_energy_meV": {"HSE06": 25, "DD-r²SCAN": 24, "HISS": 24, "r²SCAN": 26}, "Huang_Rhys_factor": {"HSE06": 57.0, "DD-r²SCAN": 62.0, "HISS": 60.0, "r²SCAN": 54.0}}], "electron_capture": {"reaction": "F_O–Zr_Si(+1) + e⁻ → F_O–Zr_Si(0)", "centre": "attractive", "energy_released_eV": {"HSE06": 2.24, "DD-r²SCAN": 3.4, "HISS": 2.71, "r²SCAN": 1.99}, "barrier_rests_on_an_extended_curve_in": "HSE06, DD-r²SCAN, HISS and r²SCAN", "barrier_on_the_curves_eV": {"r²SCAN": 0.02}, "Marcus's_barrier_eV": {"HSE06": 0.03, "DD-r²SCAN": 0.46, "HISS": 0.19, "r²SCAN": 0.0}, "emitted_light_eV": {"HSE06": 0.57, "DD-r²SCAN": 1.64, "HISS": 1.01}, "absorbed_light_that_frees_the_carrier_eV": {"HSE06": 4.18, "DD-r²SCAN": 4.95, "HISS": 4.23, "r²SCAN": 4.17}, "doubts_on_the_cross_section": "With the coupling at F_O–Zr_Si(+1) instead, HSE06 gives 4.7e-16 cm². An attractive centre often captures much faster through its hydrogen-like states.", "direct_multiphonon_cross_section_at_300_K_cm²": {"HSE06": 7.1e-15, "DD-r²SCAN": 1.3e-17, "HISS": 1.7e-15, "r²SCAN": 3.1e-14}, "its_range_among_the_hybrids_in_decades": 2.7, "in_HSE06": {"coupling_eV_per_u½Å": 0.0071, "coupling_taken_at": "F_O–Zr_Si(0)", "Sommerfeld_factor_at_300_K": 25.0, "coefficient_at_300_K_cm³_per_s": 1.2e-07, "cross_section_cm²": {"150 K": 1.1e-14, "450 K": 6.3e-15}, "its_activation_energy_near_300_K_eV": -0.01}}, "hole_capture": {"reaction": "F_O–Zr_Si(0) + h⁺ → F_O–Zr_Si(+1)", "centre": "neutral", "energy_released_eV": {"HSE06": 5.58, "DD-r²SCAN": 7.18, "HISS": 6.26, "r²SCAN": 4.62}, "barrier_rests_on_an_extended_curve_in": "HSE06", "barrier_on_the_curves_eV": {"DD-r²SCAN": "over 2.5", "HISS": "over 2.5"}, "Marcus's_barrier_eV": {"HSE06": 1.98, "DD-r²SCAN": "over 2.5", "HISS": "over 2.5", "r²SCAN": 0.93}, "emitted_light_eV": {"HSE06": 3.65, "DD-r²SCAN": 5.63, "HISS": 4.74, "r²SCAN": 2.44}, "its_width_at_0_K_eV": {"HSE06": 0.65, "DD-r²SCAN": 0.59, "HISS": 0.59, "r²SCAN": 0.69}, "absorbed_light_that_frees_the_carrier_eV": {"HSE06": 7.26, "DD-r²SCAN": 8.94, "HISS": 7.97}, "direct_multiphonon_cross_section_at_300_K_cm²": {"HSE06": "under 1e-24", "DD-r²SCAN": "under 1e-24", "HISS": "under 1e-24", "r²SCAN": 7e-24}, "in_HSE06": {"coupling_eV_per_u½Å": 0.002, "coupling_taken_at": "F_O–Zr_Si(+1)", "Sommerfeld_factor_at_300_K": 1.0}}, "agreement_between_methods": {"the_level_lies": {"in the gap's upper half": "HSE06, DD-r²SCAN, HISS and r²SCAN"}, "the_lower_barrier_on_the_curves_is": {"the electron's": "HSE06, DD-r²SCAN, HISS and r²SCAN"}, "the_electron's_capture_is": {"inverted": "HSE06, DD-r²SCAN, HISS and r²SCAN"}, "the_hole's_capture_is": {"inverted": "HSE06, DD-r²SCAN, HISS and r²SCAN"}, "range_of_λ_among_the_hybrids_as_percent_of_its_mean": 11}, "atoms_in_HSE06": {"orbital_that_takes_the_carrier": "By Löwdin's projections at x = 0.5 and one k-point, which can make like atoms differ, it has 75% on Zr1 (mostly d) and 5% on Si1 (mostly p), and 1% on the half of the atoms that is furthest from the defect.", "bonds_and_near_distances_that_change_most_Å_from_+1_to_0": ["Zr1–Si1 3.53 → 3.06", "F1–Zr1 2.100 → 2.253", "O3–Zr1 1.891 → 1.960", "O2–Zr1 1.886 → 1.928", "O1–Zr1 1.885 → 1.923", "Si1–O4 1.571 → 1.603", "Si2–O4 1.629 → 1.599"], "columns": "atom | place at x = 0, in Å from the defect's middle | move to x = 1, in Å | moments at x = 0 and 1, in μB | Bader charges likewise", "nearest_atoms": ["F1 | 0.67 -0.38 0.71 | 0.49 0.36 0.04 | 0.00 0.08 | -0.85 -0.93", "Zr1 | -0.67 0.38 -0.71 | 0.04 -0.22 0.11 | 0.00 0.56 | 2.71 2.29", "Si1 | 1.15 -1.88 1.29 | -0.03 0.24 -0.15 | 0.00 0.15 | 3.35 3.26", "O1 | -1.69 1.72 0.14 | 0.09 -0.20 0.22 | 0.00 0.01 | -1.46 -1.50", "O2 | -1.73 -1.01 -1.41 | -0.17 0.09 -0.13 | 0.00 0.01 | -1.45 -1.50", "O3 | 0.54 1.05 -2.01 | 0.10 -0.12 0.11 | 0.00 0.02 | -1.45 -1.51", "O4 | 2.59 -1.56 1.84 | 0.01 -0.12 -0.08 | 0.00 0.00 | -1.67 -1.67", "Si2 | 3.63 -2.02 3.00 | -0.03 -0.02 -0.05 | 0.00 0.00 | 3.35 3.35"]}, "curves_in_HSE06": {"columns": "x | Q in u½Å | the cell's energy in eV above its own minimum, of F_O–Zr_Si(+1) | of F_O–Zr_Si(0). Brackets mark a point that the curve leaves out, as one charge's electrons are changing their state there or before it, and a dash one that wasn't obtained.", "points": ["-1.18 | -6.11 | 2.616 | –", "-0.89 | -4.61 | 1.420 | –", "-0.60 | -3.12 | 0.619 | –", "-0.30 | -1.56 | 0.147 | (1.654)", "0.00 | 0.00 | 0.000 | 1.343", "0.17 | 0.86 | 0.043 | 1.015", "0.33 | 1.72 | 0.172 | 0.694", "0.50 | 2.59 | 0.388 | 0.415", "0.67 | 3.45 | 0.694 | 0.195", "0.83 | 4.31 | 1.096 | 0.051", "1.00 | 5.17 | 1.603 | 0.000", "1.28 | 6.62 | 2.705 | 0.162", "1.53 | 7.91 | 3.987 | 0.621", "1.78 | 9.20 | 5.545 | 1.417", "2.03 | 10.52 | (7.419) | 2.615"]}, "host_crystal": {"primitive_cell_Å": ["4.9192 0.0000 0.0000", "-2.4596 4.2602 0.0000", "0.0000 0.0000 5.4160"], "supercell_matrix": [[-2, 1, 0], [-2, -3, 0], [2, 1, 2]], "nearest_image_Å": 13, "means_over_directions_in_r²SCAN": {"optical_permittivity": 2.4, "static_permittivity": 4.5, "mean_longitudinal_optical_phonon_meV": 124}, "masses_of_one_band_and_valley_in_HSE06": {"electron": {"density_of_states": 0.49, "harmonic_mean": 0.49}, "hole": {"density_of_states": 4.2, "harmonic_mean": 3.0}}}, "notes_on_the_results": {"notes_with_values_in_HSE06_unless_they_name_another_method": ["This F_O–Zr_Si(+1) lies 0.34 eV above the lowest that was found at that charge, and so is metastable. The level between the two charges' lowest states is at 5.92 eV from the valence band's edge.", "F_O–Zr_Si(0) is never the lowest charge (a negative U), by at least 0.66 eV: +1 and -1 are equal at 5.26 eV from the valence band's edge.", "In HSE06 and r²SCAN an atom moves by over 0.6 Å, so one straight vibration describes the change only roughly.", "In DD-r²SCAN and HISS the carrier changes its orbital on the defect between the minima. The curves keep to one orbital, so barriers beyond that change are less sure.", "A level that involves a strongly relaxed state can depend on the cell. "]}, "run_times": ["HSE06 relaxation and search for lower electronic states in our DFT code, 4 runs (144 atoms): 18 to 38 s each on one H100.", "HSE06 in our DFT code: both charges' relaxations, the points of both curves, and the searches for lower electronic states (144 atoms): 151 s on one H100.", "HSE06 relaxation of the perfect supercell, and band edges in the primitive cell, in our DFT code (144 atoms): 15 s on one H200.", "HSE06 electron–phonon couplings with the band edges in our DFT code (144 atoms): 116 s on one H100.", "DD-r²SCAN in our DFT code: both charges' relaxations, the points of both curves, and the searches for lower electronic states (144 atoms): 269 s on one H100.", "DD-r²SCAN relaxation of the perfect supercell, and band edges in the primitive cell, in our DFT code (144 atoms): 16 s on one H200.", "HISS in our DFT code: both charges' relaxations, the points of both curves, and the searches for lower electronic states (144 atoms): 208 s on one H100.", "HISS relaxation of the perfect supercell, and band edges in the primitive cell, in our DFT code (144 atoms): 24 s on one H200.", "r²SCAN in our DFT code: both charges' relaxations, the points of both curves, and the searches for lower electronic states (144 atoms): 698 s on 32 vCPUs (Intel Xeon 6975P-C).", "r²SCAN relaxation of the perfect supercell, and band edges in the primitive cell, in our DFT code (144 atoms): 10 s on 32 vCPUs (AMD EPYC)."]}